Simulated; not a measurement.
{"formula": "Nb2C", "space_group": "Pnma", "property": "dilute substitutional solute", "of": {"solute": "Mg", "on_the_site_of": "Nb"}, "method": {"name": "r²SCAN supercell, relaxed in a fixed cell and corrected for its strain", "program": "dft", "known_error": "In pure non-magnetic metals, plain r²SCAN missed 22 measured heats of solution by 0.13 eV on average and up to 0.5, 32 changes of volume by 0.6 Å³ and up to 3.8, with transition metals' the worst, and 18 bindings with a vacancy by 0.07 eV and up to 0.2, and all three heats at saturation were 0.3 to 0.7 eV too high; no compound was checked."}, "notes": ["One atom of Mg took the place of one of Nb in a supercell of 72 atoms that repeats every 10.0 Å, and the atoms were relaxed in the fixed cell. Each of two unlike sites was calculated.", "An element's sites are numbered in the order in which the structure lists them."], "structure": {"cell": {"a": 10.973, "b": 3.093, "c": 4.976}, "sites": [["Nb", "4c", 0.0461, 0.25, 0.246], ["Nb", "4c", 0.2033, 0.25, 0.7348], ["C", "4c", 0.3757, 0.25, 0.4902]], "relaxed_in": "r²SCAN", "starting_structure": "a calculated one from the Materials Project"}, "values": {"replaces": "Nb", "site": ["Nb", "4c", 0.2033, 0.25, 0.7348], "heat_of_solution_from_its_element_eV": 1.81, "chemical_potential_of_the_replaced_atom_for_that_heat_from_its_element_eV": -0.29, "heat_of_solution_at_saturation_eV": 1.81, "change_of_volume_Å3_per_solute_atom": 0.5}, "ground_state": {"method": "r²SCAN", "program": "dft", "energy_above_hull_meV_per_atom": 0, "magnetic_order": "none"}, "notes_on_the_results": {"notes": ["Its heat of solution on Nb2 is 1.81 eV, counted from hcp Mg (space group P6_3/mmc). That is for the growth of the host that favours the solute most, with a chemical potential, counted from the element at 0 K, of −0.29 eV for Nb, in equilibrium with solid Nb₆C₅ from the Materials Project. The heat would be 1.93 eV on Nb1. None of the compounds of Mg that were calculated would form first in that growth, so the heat at saturation is the same. The higher the heat at saturation, the less dissolves there. The other elements' sites weren't calculated, and may be cheaper.", "With the Mg on Nb2, relaxing moves the nearest atoms: 3 C by 0.05 Å outwards on average. The Mg stays on the site, and as nearest neighbours has 3 C at 2.26 Å. By the cell's stress and the host's bulk modulus, each atom of Mg would swell the crystal by 0.5 Å³, or 3% of a mean atom's volume. This state has no moments, and no run started with one on the solute.", "On Nb1 the Mg would change the volume by +1.1 Å³, and has 3 C at 2.31 Å.", "No site between the atoms was calculated. Each cell was relaxed again after the Mg had been pushed 0.3 Å off its place, so that no symmetry could hold it. That gained no more than 0.02 eV. A lower form may still have been missed. Zero-point motion and the entropy of vibrations are left out."]}, "run_times": {"this_property": ["Choice of a supercell: 2 s on 16 vCPUs (Intel Xeon).", "r²SCAN single point, 7 runs: from 10 s (12 atoms, 864 k-points) to 3.1 min (72 atoms, 144 k-points) on 16 vCPUs, summing to 9.4 min.", "r²SCAN relaxation in a fixed cell, 6 runs (72 atoms, 3×3×3 k-mesh): from 50 s (4 steps) to 1.7 min (5 steps) on 16 vCPUs (AMD EPYC), summing to 7.3 min.", "Together these used 4.4 vCPU-hours.", "Its runs, timed or not, include those on the perfect crystal, but not any shared ones behind its elements' energies and its competing phases."]}}